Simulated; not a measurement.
{"formula": "CaCuZn2", "space_group": "R3m", "property": "optical response and colour of a metal", "method": {"name": "r²SCAN", "program": "dft", "known_error": "In our tests on 21 metals, its reflectance near 633 nm missed the measured one by 4 percentage points in the median, but by 19 to 28 in copper, TiN and AuAl₂, and in an earlier test by 38 in VN."}, "notes": ["The spectrum is that of independent particles, without local fields or spin–orbit coupling. The free electrons' damping isn't calculated, but taken as 0.1 eV. The transitions between bands are smeared by 0.1 eV, and their lifetimes, which would smooth peaks and dips, are left out.", "A reflectance is a flat surface's at normal incidence, and the colour is that of its mirror reflection in daylight. They and ε are means over polarisations. The film is free-standing and has that mean ε, and the sunlight is AM1.5G. The sphere is far smaller than the wavelength, and a value for a range is a mean over photon energy.", "r²SCAN puts the filled d bands of Cu too high, so any transitions from them begin too low, in a true metal by some tenths of an eV.", "The lowest plasmon is taken as the first energy at which ε₁ rises through zero with an ε₂ under 2, or under 5 if that zero is sharp. The strongest peak of energy loss can lie far higher."], "values": {"unscreened_plasma_energy_of_free_electrons_eV": 6.55, "least_unscreened_plasma_energy_over_polarisations_eV": 4.21, "polarisation_of_plasmon_and_onset": "across c", "lowest_plasmon_eV": 3.3, "interband_onset_eV": null, "width_of_clear_window_above_plasmon_eV": 0.0, "reflectance_percent": {"450 nm": 63, "550 nm": 62, "633 nm": 69, "650 nm": 72}, "permittivity_at_633_nm": {"ε1": -8.8, "ε2": 6.5}, "interband_ε2": {"0.5 eV": 47, "0.75 eV": 24, "1 eV": 13, "1.25 eV": 12, "1.5 eV": 8.9, "2 eV": 6.2, "3 eV": 3.2, "5 eV": 5.4}, "plasmonic_quality_−ε1/ε2_at_633_nm": 1.3, "colour_CIELAB": {"L*": 83, "a*": 2, "b*": 1, "C*": 2}, "sunlight_absorbed_by_an_opaque_piece_percent": 27, "daylight_through_a_10_nm_film_percent": 46, "width_of_hyperbolic_range_eV": 0.0, "absorption_of_a_small_sphere_in_water_um2_per_um3": {"400 to 700 nm": 41, "700 to 1350 nm": 4.2}, "mean_interband_ε2_from_800_to_2500_nm": 18}, "structure": {"cell": {"a": 4.243, "c": 15.136}, "sites": [["Ca", "3a", 0, 0, 0], ["Cu", "3a", 0, 0, 0.1919], ["Zn", "3a", 0, 0, 0.5136], ["Zn", "3a", 0, 0, 0.8056]], "relaxed_in": "r²SCAN", "starting_structure": "a calculated one from the Alexandria database"}, "ground_state": {"method": "r²SCAN", "program": "dft", "energy_above_hull_meV_per_atom": 40, "magnetic_order": "none"}, "notes_on_the_results": {"notes": ["The free electrons' plasma energy is 6.55 eV (7.5 across c and 4.2 along c). The plasmon is given for light polarised across c, where the crystal conducts best. With the transitions between bands, the lowest plasmon lies at 3.30 eV, where that polarisation's ε₁ rises through zero and ε₂, with the free electrons' part, is 2.7. With such a loss a zero counts only if its width is under a fifth of its energy, and this one's width is 0.49 eV. By axis, the lowest plasmons are: 3.30 eV across c and none under 8 eV (a zero at 2.61 eV is too damped) along c.", "Up to 8 eV, the mean ε₂ of the transitions between bands has a local peak of 9.2 at 4.0 eV. For light polarised across c, the ε₂ of the transitions between bands is already over 1 at 0.3 eV, the lowest energy that is looked at, so no onset is given. It is over 1 at the plasmon, so no clear window, in which it would stay under 1, opens there.", "At 633 nm, by axis, ε is −11 + 6.0i across c and −3.7 + 7.7i along c. Depending on the polarisation, it reflects 78% across c and 51% along c, a contrast of 27 points.", "Between 0.5 and 5 eV, a small sphere of it in water absorbs with its most prominent peak at 2.99 eV, where its cross-section for each volume is 120 μm² per μm³ and ε is −3.4 + 2.0i for the polarisation that absorbs most. The sphere's plasmon needs ε₁ near −3.5 and a small ε₂.", "From 3.95 eV to 4.87 eV, ε₁ is negative for one polarisation and positive for another, and that is the widest of several such stretches. But to count as hyperbolic it has to be larger in size than ε₂ in both, and no such range is 0.05 eV wide. Within that stretch it comes nearest at 4.72 eV, where ε is −3.0 + 4.9i across c and 1.5 + 6.4i along c.", "The remaining notes are on the crystal's structure and ground state.", "Another structure of this formula, one from Alexandria in space group Cmcm, lies 16 meV per atom below the crystal."]}, "run_times": {"this_property": ["r²SCAN single point with independent-particle optics (4 atoms, 700 k-points, 175-point k-mesh for the optics, 57 bands, k·p interpolation between the k-points): 38 s on 4 vCPUs (Intel Xeon)."]}}